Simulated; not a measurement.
{"formula": "BaBi2F12", "space_group": "P-1", "property": "electronic permittivity and Born charges", "method": {"name": "HSE06 perturbation theory, with the ions held, on the structure from r²SCAN+rVV10", "program": "dft", "known_error": "In our tests of HSE06 on 19 crystals without moments, the electronic permittivity was typically 2% from the measured one, and at worst 35% too low."}, "notes": ["The indices and the reflectance, at normal incidence, hold well below the gap and above the vibrations, and the polarisability is by Clausius and Mossotti's relation. A single permittivity is a mean over directions, and the single index and the reflectance follow from the mean electronic permittivity. The principal indices are listed lowest first, and the birefringence is their spread.", "Tensors have x along a and y in the plane of a and b, and a Born tensor is that of the atom at its site's listed position, with a row for each direction of the field. An element's sites are numbered in the structure's order.", "The structure's stability wasn't tested in HSE06.", "The values leave out spin–orbit coupling.", "The remaining notes are on the crystal's structure and ground state.", "The gap of a halide in r²SCAN+rVV10 is typically 25 to 35% too narrow, by our tests."], "caution": "The crystal's structure or ground state is in some doubt; see the notes after the results.", "structure": {"cell": {"a": 4.957, "b": 4.97, "c": 9.002, "alpha": 102.12, "beta": 91.42, "gamma": 97.22}, "sites": [["Ba", "1a", 0, 0, 0], ["Bi", "2i", 0.4047, 0.3083, 0.7122], ["F", "2i", 0.1116, 0.4605, 0.8519], ["F", "2i", 0.1667, 0.9466, 0.7056], ["F", "2i", 0.2351, 0.406, 0.5352], ["F", "2i", 0.2933, 0.8642, 0.3908], ["F", "2i", 0.3693, 0.3193, 0.2177], ["F", "2i", 0.4555, 0.7808, 0.0888]], "relaxed_in": "r²SCAN+rVV10", "starting_structure": "a guess, made by putting other elements into another crystal's structure, and relaxing or resizing it with learned potentials"}, "values": {"electronic_permittivity": 2.43, "refractive_index": 1.56, "principal_refractive_indices": [1.548, 1.553, 1.579], "birefringence": 0.032, "reflectance_below_the_gap": 0.048, "electronic_polarisability_Å3_per_formula_unit": 16.6, "electronic_permittivity_tensor": [[2.41, 0.01, -0.03], [0.01, 2.43, -0.04], [-0.03, -0.04, 2.46]], "born_charges_e": [{"site": "Ba", "mean": 2.79, "tensor": [[2.81, -0.01, -0.09], [0.16, 2.76, -0.05], [0.08, -0.06, 2.81]]}, {"site": "Bi", "mean": 4.18, "tensor": [[4.02, 0.1, -0.1], [0.02, 4.23, -0.07], [-0.24, -0.04, 4.3]]}, {"site": "F1", "mean": -1.05, "tensor": [[-1.14, 0.13, 0.42], [0.18, -1.0, -0.1], [0.36, -0.1, -1.01]]}, {"site": "F2", "mean": -0.92, "tensor": [[-0.82, -0.25, 0.18], [-0.23, -1.11, 0.17], [0.12, 0.05, -0.85]]}, {"site": "F3", "mean": -0.77, "tensor": [[-0.64, 0.06, -0.09], [0.05, -0.71, 0.17], [-0.08, 0.21, -0.96]]}, {"site": "F4", "mean": -0.81, "tensor": [[-0.91, 0.13, 0.17], [0.11, -0.67, -0.11], [0.21, -0.12, -0.84]]}, {"site": "F5", "mean": -1.0, "tensor": [[-0.87, -0.32, -0.27], [-0.36, -1.23, -0.32], [-0.2, -0.28, -0.88]]}, {"site": "F6", "mean": -1.03, "tensor": [[-1.04, 0.14, -0.26], [0.15, -0.89, 0.29], [-0.21, 0.32, -1.18]]}]}, "ground_state": {"method": "r²SCAN+rVV10", "program": "dft", "energy_above_hull_meV_per_atom": 0, "magnetic_order": "none"}, "notes_on_the_results": {"notes": ["Light that passes straight through the layers has indices of 1.552 and 1.561, which differ by 0.009.", "The remaining notes are on the crystal's structure and ground state.", "Learned potentials relaxed some other structures of this formula and put them higher, and DFT didn't calculate them, so one may still be lower."]}, "run_times": {"this_property": ["HSE06 single point (15 atoms, 12 k-points): 12 s on 16 vCPUs (Intel Xeon).", "HSE06 DFPT permittivity and Born charges with their ground state (15 atoms, 12 k-points, further k-points of its own for the field's response): 76 s on 16 vCPUs (Intel Xeon).", "Together these used 23 vCPU-minutes."]}}